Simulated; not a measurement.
{"formula": "ScCu2", "space_group": "I4/mmm", "property": "relaxed structure and ground state", "method": {"name": "rVV10", "program": "VASP 6.6.1", "in_general": "The crystal is relaxed with density functional theory in VASP, a plane-wave PAW code, using rVV10, a nonlocal van der Waals functional, with spin. DFT starts from a learned potential's guess (PET-MAD or PET-OMat) where that lies near the starting structure, and from the starting structure too where the guess goes far. A few collinear magnetic orders are tried wherever a moment survives, and the relaxation keeps the starting symmetry unless such an order lowers it. All this is at 0 K, for perfectly ordered crystals, without zero-point energy, spin–orbit coupling or a Hubbard U. VASP gives the energies, forces and stresses, and our own optimiser moves the atoms and the cell, with the stress corrected for the finite cutoff."}, "values": {"volume_Å3_per_atom": 15.38, "density_g_per_cm3": 6.19, "formation_energy_eV_per_atom": -0.284, "band_gap_eV": 0.0, "magnetic_order": "none"}, "structure": {"cell": {"a": 3.321, "c": 8.368}, "sites": [["Sc", "2a", 0, 0, 0], ["Cu", "4e", 0, 0, 0.328]], "relaxed_in": "rVV10", "starting_structure": "a calculated one from the Materials Project", "before_relaxation": {"space_group": "I4/mmm", "cell": {"a": 3.276, "c": 8.326}, "sites": [["Sc", "2a", 0, 0, 0], ["Cu", "4e", 0, 0, 0.3262]]}}, "notes_on_the_results": {"notes": ["Relaxed ScCu₂: space group I4/mmm, 3 atoms in the primitive cell, 15.38 Å³ per atom, 6.19 g/cm³", "Neighbours: Sc has 10 Cu (2 at 2.74 and 8 at 2.75 Å) and 4 Sc at 3.32 Å. Cu has 5 Cu (4 at 2.69 and 1 at 2.88 Å) and 5 Sc (1 at 2.74 and 4 at 2.75 Å).", "Formation energy: −0.284 eV per atom, from hcp Sc (space group P6_3/mmc) and fcc Cu (space group Fm-3m).", "Magnetism: no moments. No lower state came from starting with parallel spins.", "Band gap (rVV10): none, so it is a metal. The density of states at the Fermi level, averaged over about 0.1 eV, is 0.40 per eV per atom."]}, "run_times": {"this_calculation": ["VASP, rVV10 single point, 3 runs (3 atoms, light settings): from 20 s (128 k-points, spin-polarised) to 27 s (512 k-points) on 16 vCPUs (Intel Xeon), summing to 73 s.", "The learned potential PET-OMat, finite-difference Hessian to precondition DFT's relaxation, 2 runs (3 atoms): 7 to 9 s each on 4 vCPUs (Intel Xeon).", "VASP, rVV10 relaxation, 2 runs (3 atoms): 1.8 min (400 k-points, 4 steps) and 2.7 min (2,304 k-points, 3 steps) on 16 vCPUs (Intel Xeon).", "VASP, rVV10 single point with band energies (3 atoms, 972 k-points, bands at 210 k-points): 54 s on 16 vCPUs (Intel Xeon).", "Together these used 1.8 vCPU-hours."]}}